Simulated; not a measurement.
{"material": "Pnnm CuSe₂(010) on P-31c Ti₆O(10-10)", "family": "joints between two conductors", "design": {"substrate": "Ti6O", "film": "CuSe2", "fit": 1}, "method": "One abrupt interface between two stoichiometric slabs in vacuum, at 0 K, with the film strained to the substrate. Indices are on the axes of each space group's standard setting. Each crystal was relaxed beforehand in r²SCAN+rVV10 in VASP. The learned potential PET-MAD ranked its faces and endings, and with D3 chose the arrangement, and but for magnetic metals and some other magnets set the film's thinning and inner displacements and each slab's far face, which DFT holds as they are. r²SCAN+rVV10 in our DFT code (PAW, 480 eV, dipole correction) relaxed up to 6 Å on each side of the interface, and the same atoms of each slab alone, for up to three pairs of endings. The values are those of the pair with the highest work of separation less the cost of its two cuts, which is the potential's less what the bare slabs gain in DFT.", "check_against_measurements": {"summary": "The works were compared with published values for 30 pairs. The 6 pairs of solid elements, whose values rest on estimated surface energies, were 0.27 J/m² off (root mean square), but the 24 of a metal on a carbide, nitride or boride, mostly measured as liquid drops and then raised by 28% (the median by which the solid metals' calculated surface energies exceed their liquids' measured surface tensions), were 1.3 J/m² too high on average, and their differences hardly beat predicting none (1.15 against 1.26 J/m²). The work functions of 41 faces, nearly all of elements, were 0.31 eV off, and 0.11 eV too low on average. Works between other compounds, and the distance, are unchecked. About a fifth of the library was added after this comparison: most of its magnets, ordered alloys and semimetals, every crystal of over 24 atoms, and those with Pr, Nd or a noble gas.", "properties": {"work of separation": {"bar": "missed, with an error in a change of 1.18 J/m², against a bar of 0.45 and 1.44 for predicting no change", "least_change_taken_as_resolved": "1.45 J/m²"}, "contact potential": {"bar": "missed, with an error in a change of 0.41 eV, against a bar of 0.30 and 0.82 for predicting no change", "least_change_taken_as_resolved": "0.45 eV"}}}, "warnings": ["Nothing tests how far the two crystals would react in time, or whether this interface could be grown. Other faces, endings or oxygen contents can give very different values."], "caution": "Some of these results are doubtful; see the notes after them.", "substrate": {"formula": "Ti6O", "space_group": "P-31c", "lattice_lengths_A": [5.097, 5.097, 9.437], "face": "(10-10)", "cells_in_the_ending": 1, "outer_planes_before_relaxing": "Ti₄, Ti₄O at 1.5 Å, Ti₄O at 3.0 Å", "on_the_relaxed_bare_face": "each element's outermost atom lies at a depth of 0.0 Å for Ti and 1.3 Å for O", "bare_work_function_eV": 3.25}, "film": {"formula": "CuSe2", "space_group": "Pnnm", "lattice_lengths_A": [5.006, 6.195, 3.737], "face": "(010)", "cells_in_the_ending": 1, "outer_planes_before_relaxing": "Se, Cu at 0.7 Å, Se at 1.4 Å", "on_the_relaxed_bare_face": "each element's outermost atom lies at a depth of 0.0 Å for Se and 0.9 Å for Cu", "note": "The lattice lengths are the unstrained crystal's, and the bare levels the strained film's.", "bare_work_function_eV": 5.25}, "fit": "5 cells of CuSe₂(010) on 2 of Ti₆O(10-10), with [100] along [1-210], in 96.2 Å² and 144 atoms; the film is strained by +1.8% and +1.0% in the plane and −1.6% along its normal", "values": {"work_of_separation_J_per_m2": 4.65, "shortest_distance_across_A": 2.4, "contact_potential_eV": 2.0}, "standard_errors": {}, "definitions": {"work_of_separation_J_per_m2": "The energy to part the interface into two relaxed slabs, with the film still strained.", "shortest_distance_across_A": "The shortest distance between an atom of the substrate and one of the film.", "contact_potential_eV": "The film's work function less the substrate's, on the bare faces that join."}, "search": ["the learned potential PET-MAD, with D3's dispersion, relaxed 32 placings of 3 pairs of endings, and has a work of separation of 5.01 J/m² for this one", "Ti₆O ends, before relaxing and in one cell of its face, in Ti₄, Ti₄O at 1.5 Å, Ti₄O at 3.0 Å", "CuSe₂ ends, before relaxing and in one cell of its face, in Se, Cu at 0.7 Å, Se at 1.4 Å"], "other_endings": ["in the same DFT with Ti₆O ending in Ti₂, Ti₄O at 1.5 Å, Ti₄O at 3.0 Å (the cut goes through a plane of Ti₄, and leaves it partly filled, with Ti₂), which ranks 0.61 J/m² behind: contact potential +1.95 eV and work of separation 4.21 J/m², with a bare work function of 3.30 eV for Ti₆O and Se–Ti nearest across (its joined cell's furthest atom, of Se, moved 2.16 Å; less sure, for a rearranged joined cell, the start of a reaction or of mixing and a slab that may have changed form)"], "bonding": "shortest distance across 2.40 Å (Se–Ti, the film's atom first); contacts within 1.17 times their covalent radii and 0.7 Å of both atoms' shortest: Se–Ti 40.5 per nm² at 2.40–2.92 Å, Cu–Ti 5.2 per nm² at 2.83–3.21 Å", "structure": {"cell_A": [[5.097, 0.0, 0.0], [0.0, 18.874, 0.0], [0.0, 0.0, 38.4]], "symbols": "Ti Ti O Ti Ti Ti Ti O Ti Ti Ti Ti Ti Ti Ti Ti O Ti Ti Ti Ti O Ti Ti Ti Ti Ti Ti Ti Ti O Ti Ti Ti Ti O Ti Ti Ti Ti Ti Ti Ti Ti O Ti Ti Ti Ti O Ti Ti Ti Ti Ti Ti Ti Ti O Ti Ti Ti Ti O Ti Ti Ti Ti Ti Ti Ti Ti O Ti Ti Ti Ti O Ti Ti Ti Ti Ti Ti Se Cu Se Se Cu Se Se Cu Se Se Cu Se Se Cu Se Se Cu Se Se Cu Se Se Cu Se Se Cu Se Se Cu Se Se Cu Se Se Cu Se Se Cu Se Se Cu Se Se Cu Se Se Cu Se Se Cu Se Se Cu Se Se Cu Se Se Cu Se", "substrate_atoms": 84, "positions_from_the_learned_potential_A": [[1.51, 5.86, 7.16], [3.61, 8.3, 7.15], [0.01, 7.08, 7.1], [3.61, 3.47, 7.17], [1.49, 1.25, 7.17], [4.14, 5.84, 8.44], [0.98, 8.32, 8.44], [2.55, 2.36, 8.49], [0.85, 3.61, 8.62], [4.25, 1.1, 8.61], [3.38, 3.58, 9.98], [1.73, 1.13, 9.99], [1.63, 5.88, 10.05], [3.47, 8.27, 10.04], [4.22, 5.83, 11.48], [0.88, 8.32, 11.48], [2.55, 7.08, 11.48], [0.85, 3.58, 11.51], [4.25, 1.14, 11.51], [1.71, 5.84, 12.94], [3.38, 8.31, 12.94], [0.0, 2.36, 12.95], [3.42, 3.6, 12.96], [1.68, 1.12, 12.96], [0.85, 3.59, 14.39], [4.26, 1.14, 14.42], [4.28, 5.86, 14.44], [0.87, 8.33, 14.45], [1.71, 5.84, 15.89], [3.48, 8.33, 15.88], [0.06, 7.11, 15.92], [3.38, 3.58, 15.89], [1.69, 1.14, 15.9], [4.21, 5.95, 17.27], [1.06, 8.26, 17.34], [2.52, 2.39, 17.38], [0.81, 3.61, 17.26], [4.22, 1.15, 17.35], [3.12, 3.72, 18.81], [1.87, 1.13, 18.85], [1.5, 5.93, 19.06], [3.87, 8.26, 19.04], [1.51, 15.29, 7.16], [3.61, 17.74, 7.15], [0.01, 16.51, 7.1], [3.61, 12.9, 7.17], [1.49, 10.69, 7.17], [4.14, 15.28, 8.44], [0.98, 17.76, 8.44], [2.55, 11.8, 8.49], [0.85, 13.05, 8.62], [4.25, 10.54, 8.61], [3.38, 13.02, 9.98], [1.73, 10.57, 9.99], [1.63, 15.32, 10.05], [3.47, 17.71, 10.04], [4.22, 15.27, 11.48], [0.88, 17.76, 11.48], [2.55, 16.51, 11.48], [0.85, 13.02, 11.51], [4.25, 10.58, 11.51], [1.71, 15.28, 12.94], [3.38, 17.75, 12.94], [0.0, 11.8, 12.95], [3.42, 13.03, 12.96], [1.68, 10.56, 12.96], [0.86, 13.01, 14.42], [4.22, 10.59, 14.41], [4.23, 15.27, 14.43], [0.81, 17.72, 14.42], [1.63, 15.28, 15.88], [3.37, 17.75, 15.87], [5.03, 16.48, 15.89], [3.4, 13.0, 15.97], [1.68, 10.59, 15.97], [4.07, 15.3, 17.28], [0.81, 17.69, 17.23], [2.55, 11.79, 17.51], [0.91, 13.07, 17.37], [4.2, 10.53, 17.33], [3.62, 12.93, 18.93], [1.44, 10.64, 18.92], [1.08, 15.38, 19.33], [3.35, 17.62, 18.89], [1.44, 13.77, 31.3], [0.06, 15.66, 30.4], [3.45, 13.77, 30.06], [1.01, 15.66, 28.16], [2.6, 13.77, 27.55], [4.19, 15.66, 26.82], [1.69, 13.67, 25.08], [0.13, 15.56, 24.51], [3.62, 13.65, 23.66], [0.86, 15.71, 22.08], [2.52, 14.1, 21.66], [3.64, 15.31, 19.86], [1.44, 17.55, 31.3], [0.06, 0.56, 30.4], [3.45, 17.55, 30.06], [1.01, 0.56, 28.16], [2.6, 17.55, 27.55], [4.19, 0.56, 26.82], [1.74, 17.6, 25.15], [0.13, 0.58, 24.6], [3.75, 17.54, 23.88], [3.19, 0.4, 20.88], [2.44, 17.36, 21.95], [0.71, 17.94, 19.69], [1.44, 2.45, 31.3], [0.06, 4.33, 30.4], [3.45, 2.45, 30.06], [1.01, 4.34, 28.16], [2.6, 2.45, 27.55], [4.19, 4.33, 26.82], [1.77, 2.46, 24.86], [0.13, 4.35, 24.56], [3.87, 2.5, 23.68], [1.67, 4.47, 21.17], [3.18, 2.7, 21.39], [0.0, 2.51, 19.47], [1.44, 6.22, 31.3], [0.06, 8.11, 30.4], [3.45, 6.22, 30.06], [1.01, 8.11, 28.16], [2.6, 6.22, 27.55], [4.19, 8.11, 26.82], [1.65, 6.26, 24.97], [0.02, 8.12, 24.56], [3.68, 6.32, 23.68], [1.32, 8.3, 20.07], [2.66, 6.62, 21.61], [4.13, 5.85, 19.8], [1.44, 10.0, 31.3], [0.06, 11.88, 30.4], [3.45, 10.0, 30.06], [1.01, 11.89, 28.16], [2.6, 10.0, 27.55], [4.19, 11.88, 26.82], [1.59, 9.98, 24.93], [0.01, 11.89, 24.59], [3.63, 9.95, 23.69], [1.12, 12.89, 20.06], [3.01, 9.11, 21.63], [3.98, 10.62, 20.01]], "relaxed_positions_A": [[1.51, 5.86, 7.16], [3.61, 8.3, 7.15], [0.01, 7.08, 7.1], [3.61, 3.47, 7.17], [1.49, 1.25, 7.17], [4.14, 5.84, 8.44], [0.98, 8.32, 8.44], [2.55, 2.36, 8.49], [0.85, 3.61, 8.62], [4.25, 1.1, 8.61], [3.38, 3.58, 9.98], [1.73, 1.13, 9.99], [1.63, 5.88, 10.05], [3.47, 8.27, 10.04], [4.22, 5.83, 11.48], [0.88, 8.32, 11.48], [2.55, 7.08, 11.48], [0.85, 3.58, 11.51], [4.25, 1.14, 11.51], [1.71, 5.84, 12.94], [3.38, 8.31, 12.94], [0.0, 2.36, 12.95], [3.42, 3.6, 12.96], [1.68, 1.12, 12.96], [0.87, 3.6, 14.38], [4.25, 1.13, 14.42], [4.28, 5.85, 14.44], [0.87, 8.35, 14.44], [1.71, 5.85, 15.89], [3.48, 8.34, 15.86], [0.06, 7.11, 15.89], [3.37, 3.59, 15.9], [1.67, 1.12, 15.95], [4.18, 5.97, 17.27], [1.05, 8.25, 17.35], [2.49, 2.39, 17.38], [0.79, 3.63, 17.28], [4.2, 1.14, 17.45], [3.1, 3.72, 18.82], [1.86, 1.15, 18.92], [1.43, 5.92, 19.09], [3.85, 8.26, 19.03], [1.51, 15.29, 7.16], [3.61, 17.74, 7.15], [0.01, 16.51, 7.1], [3.61, 12.9, 7.17], [1.49, 10.69, 7.17], [4.14, 15.28, 8.44], [0.98, 17.76, 8.44], [2.55, 11.8, 8.49], [0.85, 13.05, 8.62], [4.25, 10.54, 8.61], [3.38, 13.02, 9.98], [1.73, 10.57, 9.99], [1.63, 15.32, 10.05], [3.47, 17.71, 10.04], [4.22, 15.27, 11.48], [0.88, 17.76, 11.48], [2.55, 16.51, 11.48], [0.85, 13.02, 11.51], [4.25, 10.58, 11.51], [1.71, 15.28, 12.94], [3.38, 17.75, 12.94], [0.0, 11.8, 12.95], [3.42, 13.03, 12.96], [1.68, 10.56, 12.96], [0.86, 13.01, 14.4], [4.22, 10.59, 14.39], [4.21, 15.24, 14.42], [0.81, 17.73, 14.4], [1.62, 15.27, 15.9], [3.37, 17.75, 15.83], [5.01, 16.47, 15.84], [3.38, 12.98, 15.96], [1.66, 10.59, 15.97], [4.06, 15.28, 17.27], [0.8, 17.69, 17.18], [2.52, 11.78, 17.5], [0.87, 13.07, 17.39], [4.17, 10.5, 17.36], [3.6, 12.92, 18.93], [1.38, 10.64, 18.91], [1.06, 15.4, 19.28], [3.33, 17.6, 18.82], [1.48, 13.79, 31.34], [0.11, 15.68, 30.44], [3.5, 13.79, 30.1], [1.06, 15.68, 28.19], [2.65, 13.79, 27.58], [4.23, 15.68, 26.85], [1.73, 13.69, 25.08], [0.2, 15.61, 24.55], [3.67, 13.68, 23.67], [0.87, 15.77, 22.09], [2.52, 14.13, 21.7], [3.6, 15.3, 19.84], [1.48, 17.57, 31.34], [0.11, 0.58, 30.44], [3.5, 17.56, 30.1], [1.06, 0.58, 28.19], [2.65, 17.57, 27.58], [4.23, 0.58, 26.85], [1.78, 17.64, 25.17], [0.15, 0.62, 24.63], [3.81, 17.56, 23.93], [3.29, 0.33, 20.88], [2.57, 17.31, 21.98], [0.72, 17.92, 19.62], [1.48, 2.47, 31.34], [0.11, 4.35, 30.44], [3.5, 2.47, 30.1], [1.06, 4.36, 28.19], [2.65, 2.47, 27.58], [4.23, 4.35, 26.85], [1.76, 2.49, 24.91], [0.12, 4.37, 24.59], [3.83, 2.51, 23.69], [1.61, 4.46, 21.22], [3.02, 2.6, 21.42], [0.01, 2.56, 19.5], [1.48, 6.24, 31.34], [0.11, 8.13, 30.44], [3.5, 6.24, 30.1], [1.06, 8.13, 28.19], [2.65, 6.24, 27.58], [4.23, 8.13, 26.85], [1.68, 6.27, 24.99], [0.06, 8.13, 24.61], [3.72, 6.33, 23.69], [1.33, 8.3, 20.08], [2.62, 6.61, 21.65], [4.06, 5.87, 19.81], [1.48, 10.02, 31.34], [0.11, 11.9, 30.44], [3.5, 10.02, 30.1], [1.06, 11.9, 28.19], [2.65, 10.02, 27.58], [4.23, 11.9, 26.85], [1.63, 9.99, 24.96], [0.07, 11.9, 24.61], [3.68, 9.96, 23.71], [1.1, 12.9, 20.07], [2.96, 9.09, 21.68], [3.95, 10.62, 20.03]], "largest_force_eV_per_A": 0.076}, "notes_on_the_results": {"warnings": ["The joined cell has rearranged, moving an atom of Se in CuSe₂ by 2.6 Å, and another search could end elsewhere.", "The crystals have begun to react or mix, and the values include that. These atoms have lost at least half of their shortest bonds to their own crystal, and are bonded to the other: 4 Se of CuSe₂ (from Se to Ti) and 3 Se of CuSe₂ (from Cu to Ti).", "In the joined cell, through much of the slab of CuSe₂, some distances between neighbours have changed by about 0.4 Å beyond any strain, so it may no longer have the structure that is named."]}, "run_times": ["structure search with the learned potential PET-MAD and D3 (144 atoms): 326 s on 16 vCPUs (AMD EPYC).", "r²SCAN+rVV10 relaxation of a slab in our DFT code, 5 runs (60 to 144 atoms): 91 to 1,905 s each on 16 vCPUs (Intel Xeon).", "r²SCAN+rVV10 single point of a slab in our DFT code, 5 runs (60 to 144 atoms): 73 to 661 s each on 16 vCPUs (Intel Xeon)."]}